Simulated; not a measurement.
{"formula": "Sn2VF6", "space_group": "C2/c", "property": "lattice thermal conductivity", "of": {"temperature_K": 300}, "method": {"name": "harmonic phonons by finite displacements in r²SCAN+U", "program": "Our DFT code for the forces and phonopy 4.13 for the interpolation, with our own scripts for the force constants and sums", "known_error": "In our tests of r²SCAN, 11 of 136 crystals with a measured structure had an imaginary mode, and in 7 crystals whose lowest mode was at 20i to 73i cm⁻¹, VASP's lay within 9 cm⁻¹ of it."}, "notes": ["Wavevectors q are in the reciprocal axes of the conventional cell. After ≡ comes the shortest equivalent one.", "The values leave out spin–orbit coupling.", "The remaining notes are on the crystal's structure and ground state.", "In our tests on five chlorides and bromides, the gap in r²SCAN with a U was up to 1.5 eV too narrow. We have tested no fluoride, whose gap may be several eV too narrow.", "r²SCAN+U can choose the wrong magnetic order, or give one to a crystal that really has none."], "caution": "Some of these results are doubtful; see the notes after them.", "values": {"conductivity_W_per_m_K": null}, "structure": {"cell": {"a": 9.274, "b": 11.608, "c": 5.293, "beta": 102.8}, "sites": [["Sn", "8f", 0.1512, 0.1218, 0.0961], ["V", "4e", 0, 0.4238, 0.25], ["F", "8f", 0.1083, 0.1507, 0.4618], ["F", "8f", 0.1252, 0.4436, 0.6267], ["F", "8f", 0.1365, 0.3044, 0.097]], "relaxed_in": "r²SCAN+U (U = 1 eV on V)", "starting_structure": "a calculated one from the Alexandria database"}, "ground_state": {"method": "r²SCAN+U", "program": "our DFT code", "energy_above_hull_meV_per_atom": 90, "magnetic_order": "antiferromagnetic"}, "notes_on_the_results": {"notes": ["No conductivity was calculated, since the Boltzmann equation needs every phonon to be real.", "There are imaginary modes at 1 of the 6 wavevectors that were calculated. The lowest calculated mode is 14i cm⁻¹ at the zone-boundary point q = (1, 0, 0) ≡ (0, 1, 0). It has 48% of its kinetic energy on Sn, 37% on F and 15% on V. F moves furthest. So the crystal would probably distort at 0 K, unless zero-point motion prevents it. Heat can make such a structure stable, which harmonic phonons can't show.", "The remaining notes are on the crystal's structure and ground state.", "The crystal's relaxation moved far from the starting structure."]}, "run_times": {"this_property": ["Our DFT code, r²SCAN+U single point, 125 runs (spin-polarised): from 18 s (18 atoms, 96 k-points) to 97 s (36 atoms, 48 k-points) on 16 vCPUs (AMD EPYC), summing to 2.1 h.", "Our DFT code, PBEsol+U single point (18 atoms, 36 k-points, spin-polarised): 21 s on 4 vCPUs (AMD EPYC).", "Our DFT code, PBEsol+U relaxation, 3 runs (18 atoms, spin-polarised): from 22 s (36 k-points, 9 steps) to 25 s (36 k-points, 8 steps) on 16 vCPUs (AMD EPYC), summing to 70 s.", "Our DFT code, PBEsol+U single point with band energies, 3 runs (18 atoms, 144 k-points, spin-polarised): from 20 s (bands at 34 k-points) to 33 s (bands at 79 k-points) on 16 vCPUs (AMD EPYC), summing to 85 s.", "Our DFT code, PBEsol+U DFPT permittivity and Born charges with their ground state (18 atoms, 54 k-points, further k-points of its own for the field's response, spin-polarised): 68 s on 16 vCPUs (AMD EPYC).", "phonopy, phonon spectrum and thermal properties from given force constants (18 atoms): 5 s on 4 vCPUs (AMD EPYC).", "phonopy, phonon density of states from given force constants (18 atoms): 2 s on 4 vCPUs (AMD EPYC).", "Together these used 35 vCPU-hours."]}}